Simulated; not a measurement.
{"formula": "LiAsF6·3H2O", "space_group": "P6_3mc", "property": "spontaneous polarisation and its reversal", "method": {"name": "r²SCAN+rVV10, by the Berry phase along a path from a relaxed non-polar structure, at 0 K", "program": "The DFT code, with our own scripts for that structure, the path, the branch and the barrier", "known_error": "No measurement tests this route's polarisation, but those of 22 ferroelectric phases were typically 28% from the measured ones in our tests."}, "notes": ["The polarisation by this route is the change from the reference, a non-polar structure halfway to the reversed crystal, on the one branch that the Berry phase follows over 11 points of a path from there to the crystal, which are interpolated and not relaxed. It is the charge that this route carries, and one that moves other atoms, or turns whole molecules, can give another size or the opposite sign.", "Protons move on this route. One that turns whole molecules or groups right over isn't tried, and may be far easier, with a polarisation of another size or the opposite sign.", "The reference was relaxed with its symmetry held, and is given with its own axes, origin and order of sites.", "The shifts of the crystal's sites run from the reference to the crystal, and are measured from the mean of the F atoms.", "The reference is the top of the path. Another route could be easier.", "The ideal field comes from the path's steepest slope of the energy against the polarisation, with the whole crystal turning over at once. Real crystals switch at far lower fields, by moving the walls between domains, if they don't break down first.", "Of three far references that were found, DFT was given only the two that a learned potential, PET-OMat, chose after relaxing each itself. No value here is the potential's.", "References were sought only in the crystal's primitive cell. An antipolar order that needs a larger cell wasn't tried, and could lie far lower, even below the crystal.", "The remaining notes are on the crystal's structure and ground state.", "The gap in r²SCAN+rVV10 is typically 20 to 30% too narrow, by our tests."], "caution": "Some of these results are doubtful; see the notes after them.", "structure": {"cell": {"a": 8.269, "c": 5.285}, "sites": [["Li", "2a", 0, 0, -0.0043], ["H", "12d", 0.0597, 0.3049, 0.2399], ["As", "2b", "1/3", "2/3", 0.8844], ["O", "6c", 0.1115, 0.8885, 0.2461], ["F", "6c", 0.2338, 0.7662, 0.6971], ["F", "6c", 0.4328, 0.5672, 0.076]], "relaxed_in": "r²SCAN+rVV10", "starting_structure": "a calculated one from the Materials Project"}, "values": {"spontaneous_polarisation_μC_per_cm2": null, "switching_barrier_upper_bound_meV_per_atom": 408, "polar_well_depth_upper_bound_meV_per_atom": null, "ideal_switching_field_upper_bound_MV_per_cm": 195, "polarisation_by_this_route_μC_per_cm2": 71.2, "its_components_along_the_axes_μC_per_cm2": {"c": 71.2}, "quanta_between_branches_μC_per_cm2": {"c": 27.1}, "shifts_along_the_polarisation_Å": {"Li": 0.58, "H": 0.55, "As": 1.31, "O": 0.58, "F1": 0.32, "F2": -0.32}, "reference_band_gap_eV": 0.58, "reference_energy_above_the_crystal_meV_per_atom": 408, "reference_structure": {"space_group": "P6_3/mmc", "cell": {"a": 8.8, "c": 3.979}, "sites": [["Li", "2a", 0, 0, 0], ["H", "12j", 0.3141, 0.0717, 0.25], ["As", "2c", "1/3", "2/3", 0.25], ["O", "6h", 0.8833, 0.7666, 0.25], ["F", "6h", 0.2236, 0.4472, 0.25], ["F", "6h", 0.5739, 0.1478, 0.25]]}}, "ground_state": {"method": "r²SCAN+rVV10", "program": "dft", "energy_above_hull_meV_per_atom": 0, "magnetic_order": "none"}, "notes_on_the_results": {"notes": ["Those differ slightly, which adds to the error of any difference between the runs, and can by itself fail a check.", "The polarisation is given as this route's and not as the crystal's, since the route breaks covalent bonds of As and F, and so doesn't show that a field could reverse the crystal.", "The path has a gap at every point that was calculated.", "The reference lies so high that it says little of how firmly the crystal is polar, and no depth is given for the polar well.", "The search went on to far references, which take a large shear, or a shift of over 1.2 Å for some atom or 0.56 Å as a root mean square. Their paths' values are printed only for comparison, since a real crystal may well not switch by so long a route.", "A far one, in space group P6_322, lies 793 meV per atom above the crystal. It gives no firm polarisation, since it has no gap, or one under 0.15 eV, in r²SCAN+rVV10 (whose gaps are usually too narrow). Followed across the little gap that is left, its path gives a polarisation of 77.6 μC/cm² along −c and a barrier of 793 meV per atom, which are too unsure to be given as values."]}, "run_times": {"this_property": ["r²SCAN+rVV10 relaxation, 9 runs (34 atoms): from 10 s (128 k-points, 3 steps) to 30 s (45 k-points, 17 steps) on 16 vCPUs (AMD EPYC), summing to 2.5 min.", "r²SCAN+rVV10 single point with band energies, 5 runs (34 atoms): from 9 s (128 k-points, bands at 6 k-points) to 27 s (225 k-points, bands at 99 k-points) on 16 vCPUs (AMD EPYC), summing to 72 s.", "r²SCAN+rVV10 single point with Berry-phase polarisation, 5 runs (34 atoms, 128 k-points): 16 to 19 s each on 4 vCPUs (AMD EPYC), summing to 88 s.", "r²SCAN+rVV10 single point with Berry-phase polarisation, 17 runs (34 atoms): from 8 s (128 k-points) to 12 s (112 k-points) on 16 vCPUs (AMD EPYC), summing to 2.6 min.", "The learned potential PET-OMat, screening of polarisation-switching paths (34 atoms, 3 paths): 56 s on 4 vCPUs (AMD EPYC).", "r²SCAN+rVV10 single point with Berry-phase polarisation (34 atoms, 112 k-points): 54 s on 4 vCPUs (AMD EPYC).", "r²SCAN+rVV10 single point with Berry-phase polarisation, 2 runs (34 atoms, 112 k-points): 32 to 33 s each on 16 vCPUs (AMD EPYC).", "Together these used 2.2 vCPU-hours."]}}